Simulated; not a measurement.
{"formula": "Cs2NaSmCl6", "space_group": "Fm-3m", "property": "electronic permittivity and Born charges", "method": {"name": "HSE06 perturbation theory, with the ions held, on the structure from r²SCAN+rVV10", "program": "our DFT code", "known_error": "In our tests of HSE06 on 19 crystals without moments, the electronic permittivity was typically 2% from the measured one, and at worst 35% too low, but no tested crystal had 4f in the core."}, "notes": ["The indices and the reflectance, at normal incidence, hold well below the gap and above the vibrations, and the polarisability is by Clausius and Mossotti's relation.", "Tensors have x along a and y in the plane of a and b, and a Born tensor is that of the atom at its site's listed position, with a row for each direction of the field.", "The structure's stability wasn't tested in HSE06.", "The remaining notes are on the crystal's structure and ground state.", "Sm is calculated as trivalent, with its 4f electrons held in the core, so their moment and levels are left out. Its PAW file is pslibrary's, regenerated with an added f projector that was set by agreement with VASP.", "Sm's empty 4f level may really lie below the conduction band, and narrow the gap.", "The gap in r²SCAN+rVV10 is usually too narrow, unless a real 4f level lies inside it."], "values": {"electronic_permittivity": 2.65, "refractive_index": 1.63, "principal_refractive_indices": [1.628, 1.628, 1.628], "birefringence": 0.0, "reflectance_below_the_gap": 0.057, "electronic_polarisability_Å3_per_formula_unit": 26.3, "electronic_permittivity_tensor": [[2.65, 0, 0], [0, 2.65, 0], [0, 0, 2.65]], "born_charges_e": [{"site": "Cs", "mean": 1.31}, {"site": "Na", "mean": 1.24}, {"site": "Sm", "mean": 3.49}, {"site": "Cl", "mean": -1.23, "tensor": [[-1.88, 0, 0], [0, -0.9, 0], [0, 0, -0.9]]}]}, "structure": {"cell": {"a": 10.742}, "sites": [["Cs", "8c", 0.25, 0.25, 0.25], ["Na", "4a", 0, 0, 0], ["Sm", "4b", 0.5, 0.5, 0.5], ["Cl", "24e", 0.2511, 0, 0]], "relaxed_in": "r²SCAN+rVV10", "starting_structure": "a calculated one from the Materials Project"}, "ground_state": {"method": "r²SCAN+rVV10", "program": "our DFT code", "energy_above_hull_meV_per_atom": 0, "magnetic_order_without_4f_moments": "none"}, "run_times": {"this_property": ["Our DFT code, HSE06 single point (10 atoms, 2×2×2 k-mesh): 17 s on 16 vCPUs (AMD EPYC).", "Our DFT code, HSE06 DFPT permittivity and Born charges with their ground state (10 atoms, 2×2×2 k-mesh, 2×2×2 k-mesh for the field's response in a reduced basis, 6×6×6 k-mesh for the sum of the electric susceptibility, 2×2×2 k-mesh for the exact exchange in that response): 6.0 min on 16 vCPUs (AMD EPYC).", "Together these used 1.7 vCPU-hours."]}}